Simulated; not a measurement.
{"property": "adsorption energy", "adsorbate": "WCl5", "adsorbate_name": "tungsten pentachloride", "adsorbate_formula": "Cl5W", "surface": "bare amorphous InGaZnO₄", "series": ["Adsorption of compounds of W on bare amorphous InGaZnO₄, changing the ligands"], "definition": "The energy of the slab with one adsorbate, less those of the relaxed clean slab and the free adsorbate, so that a negative one means binding. It has no zero-point, thermal or spin–orbit term.", "method": "Plane-wave PAW DFT, with a dipole correction and Gaussian smearing of 0.01 eV, extrapolated to none. r²SCAN+rVV10 relaxed the slabs at a cutoff of 570 eV with the Γ point. rev-vdW-DF2, RPBE-D3, HSE06-D3 and ωB97M-V are self-consistent single points on those structures, at 510 eV (570 for ωB97M-V). D3 is the dftd3 library's, with zero damping for RPBE and Becke–Johnson damping for HSE06. The free adsorbate is in a box, at Γ. The DFT code's cutoffs are the middle of a smooth edge, and its single points have its search for lower electronic states. Its runs with the adsorbate are spin-polarised, with the total moment held.", "slab": "The slab was cut from a glass that the learned potential PET-MAD-S 1.6 quenched from the melt, and that r²SCAN+rVV10 relaxed to zero stress. Its lower part is held, and carries three split water molecules. That potential placed the water, and annealed the slab, and r²SCAN+rVV10 then chose among several forms. Its cell has 51 O, 12 Zn, 12 In, 12 Ga and 6 H, and one adsorbate on one side, which is 0.86 per nm².", "search": "The learned potential PET-MAD with D3 and another learned potential proposed poses from 208 starts and 48 further moves. DFT took a few steps in 10 trials, and went on to relax 3. The search was for the whole molecule, and didn't look for its reactions, whose products may lie much lower. Starts were put in contact, so a barrier may lie between the gas and a structure here.", "known_errors": "Against 25 measured energies of small molecules on bare MgO, TiO₂ and ZnO, r²SCAN+rVV10 passed our check. It missed them by 0.12 eV on average (20% of their mean), always binding too strongly, and changes between like cases by 0.08 eV (23%). The other methods' errors in the energies were 9% in rev-vdW-DF2, 17% in RPBE-D3, 24% in HSE06-D3 and 19% in ωB97M-V. None of those adsorbates had Cl or W, so this case counts as unchecked. In 76 adsorptions of molecules on silicon and, less often, its oxide and nitride, mostly weak ones, the mean differences from our values corrected to CCSD(T) were 8% (0.05 eV) for r²SCAN+rVV10, 10% for rev-vdW-DF2, 12% for ωB97M-V, 15% for RPBE-D3 and 17% for HSE06-D3. In 70 random cases, two searches that were at least as thorough as this one differed by over 0.05 eV in five (by up to 1.2 eV, or about 50%), and in a sixth only one of them found a minimum with the molecule whole. So a lower structure is missed in a few per cent or more. In 25 cases, 1.3 to 2 times the area moved the energy by 0.02 eV on average (1%), and 0.19 at most. In 27 cases on nine crystalline faces, a slab half as thick again moved it by 0.01 eV on average (1%) and 0.08 at most, but on rutile TiO₂(110) the thickness moved it by up to 0.3 eV (12%). ", "notes": ["This is one patch of 1.2 nm² of one glass, whose sites differ from each other and from other patches'."], "doubts": ["Some of these results are doubtful; see the notes after them."], "adsorption_energy_eV": {"r²SCAN+rVV10": -3.96, "rev-vdW-DF2": -3.4, "RPBE-D3": -3.37, "HSE06-D3": -4.14, "ωB97M-V": -4.09}, "agreement": "The 5 functionals agree on the sign. They span 0.77 eV, or 19% of r²SCAN+rVV10's value.", "in_r²SCAN+rVV10": {"geometry": {"about": "A bond here is a distance within 0.4 Å of the sum of two covalent radii, or 0.3 Å with H.", "binding": "Its W is bonded to 1 O of the surface; 1 of its Cl is bonded to 1 Ga of the surface; 1 of its Cl is bonded to 1 Zn of the surface. Within the slab 1 Ga–O bond opened.", "bonds_to_the_surface": {"adsorbate W (which had bonds to 5 Cl) to surface O (which had bonds to 2 Ga)": {"ang": [1.79], "bond_index_ICOBI": [1.31]}, "adsorbate Cl (which had bonds to 1 W) to surface Ga (which had bonds to 4 O)": {"ang": [2.2], "bond_index_ICOBI": [0.77]}, "adsorbate Cl (which had bonds to 1 W) to surface Zn (which had bonds to 3 O)": {"ang": [2.31], "bond_index_ICOBI": [0.24]}}, "height_of_its_lowest_Cl_over_the_outermost_O_ang": -0.01, "its_most_changed_bonds_free_and_adsorbed_ang": {"W–Cl": [[2.234, 2.664], [2.309, 2.717], [2.31, 2.248], [2.237, 2.282]]}, "largest_move_in_the_slab_but_for_H_ang": {"O": 1.27}, "shortest_distance_to_its_periodic_images_ang": 6.96}, "parts_of_the_energy_eV": {"straining_the_slab": 3.93, "straining_the_adsorbate": 2.59, "joining_the_two_in_those_shapes": -10.48}, "rVV10's_term_within_the_whole_eV": -0.4, "bader_charges_e": {"net_on_the_adsorbate's_atoms": -0.2, "at_its_closest_bonds_before_and_after": {"adsorbate W (which had bonds to 5 Cl)": [2.25, 2.4], "surface O (which had bonds to 2 Ga)": [-1.22, -1.08], "surface Ga (which had bonds to 4 O)": [1.89, 1.86], "adsorbate Cl (which had bonds to 1 W)": [-0.49, -0.57]}}, "dipole_of_the_free_adsorbate_debye": 0.58, "shift_of_the_vacuum_level_on_adsorption_eV": 0.23, "moments_muB": {"free_adsorbate": 1.0, "clean_slab": 0.0, "slab_with_the_adsorbate": 1.0, "of_which_on_the_adsorbate_by_hirshfeld": 1.01}, "vibrations": {"about": "Harmonic and unscaled. The slab is fixed but for atoms bonded to the adsorbate (unless 6.5 or more times as heavy as their partner), so some modes are partly the slab's. The zero-point change is with all of it fixed. The adsorbed list has only modes with over 12% of their kinetic energy on the adsorbate, so it may lack the W–O stretching against the surface, in which mostly the slab's lighter atom moves. Modes against the surface are rough, and those under 100 cm⁻¹ aren't listed.", "free_per_cm": [420, 410, 390, 362, 335, 188, 169, 166, 143, 108], "adsorbed_per_cm": [408, 393, 391, 374, 359, 298, 283, 220, 212, 206, 174, 170, 160, 150, 141, 136, 127, 112], "change_of_zero_point_energy_on_adsorption_eV": 0.03}, "other_relaxed_structures": [{"binding": "Its W is bonded to 1 O of the surface; 2 of its Cl are each bonded to 1 Ga of the surface. Within the slab 2 Ga–O bonds opened and 1 Zn–O bond formed.", "closest_bonds": ["adsorbate W (which had bonds to 5 Cl) to surface O (which had bonds to 2 Ga), 1.77 Å", "adsorbate Cl (which had bonds to 1 W) to surface Ga (which had bonds to 4 O), 2.20 Å"], "energy_from_the_same_zero_eV": -3.76}], "structure": {"about": "In Å, from the slab's nearest atom, with z along the outward normal.", "cell_ang": [[10.829, 0.0, 0.0], [0.318, 10.751, 0.0], [0.0, 0.0, 32.0]], "adsorbate": ["W -0.26 1.25 1.25", "Cl 1.39 0.74 2.69", "Cl -1.89 0.26 2.44", "Cl -2.26 1.92 -0.47", "Cl -0.67 3.38 1.96", "Cl 1.64 2.52 -0.13"], "nearest_atoms_of_the_slab": ["O 0.00 0.00 0.00", "Ga -1.25 2.05 -2.41", "Zn 1.39 3.72 -2.08", "Zn 3.63 1.04 -1.92", "O 2.71 2.47 -3.01", "O 2.54 -0.35 -1.48", "O -2.31 1.44 -3.78", "O -0.43 3.60 -2.78", "Ga 0.70 -0.43 -1.66", "O -0.05 0.68 -2.84", "O -5.47 1.66 -2.11", "Zn -4.19 1.39 -3.50", "O 1.75 5.55 -2.45"]}}, "orbital_levels_from_the_vacuum_eV": {"about": "A thin slab's edges differ from a thick crystal's, and may be those of either face. An empty level within 1.2 eV of the vacuum is left out.", "r²SCAN+rVV10": {"clean_slab_over_the_whole_zone": {"highest_filled": -7.22, "lowest_empty": -5.28}, "free_adsorbate": {"highest_filled": -5.87, "lowest_empty": -5.34}, "with_the_adsorbate_on_the_mesh": {"highest_filled": -6.33, "lowest_empty": -5.45, "shares_of_those_on_the_adsorbate": [0.97, 0.01]}}, "HSE06": {"clean_slab_over_the_whole_zone": {"highest_filled": -8.01, "lowest_empty": -4.99}, "free_adsorbate": {"highest_filled": -6.64, "lowest_empty": -5.09}, "with_the_adsorbate_on_the_mesh": {"highest_filled": -7.08, "lowest_empty": -5.19, "shares_of_those_on_the_adsorbate": [0.97, 0.01]}}}, "notes_on_the_results": {"doubts": ["It counts as whole, but has 1 W–Cl bond stretched by over 18%, and so has gone part of the way to a reaction."]}, "runs_below": "They are those on the slab with its adsorbate, and any that ran out of memory. The references' had like inputs, and are left out with their warnings. The first steps were stopped after six on purpose, which the DFT code can call a failure.", "run_times": ["relaxations with a learned potential, and not DFT (99 atoms): 31 s on one shared H100.", "search for poses with the learned potential PET-MAD-S 1.6.0 and D3 (99 atoms): 943 s on 16 vCPUs (AMD EPYC).", "r²SCAN+rVV10 first steps from several poses in the DFT code, 3 runs (99 atoms): 195 to 764 s each on 8 vCPUs (AMD EPYC, Intel Xeon).", "r²SCAN+rVV10 relaxation, 2 runs (99 atoms): 113 to 120 s each on 8 vCPUs (AMD EPYC, Intel Xeon).", "r²SCAN+rVV10 forces at displaced structures, for vibrations, in the DFT code (99 atoms): 3,035 s on 8 vCPUs (AMD EPYC).", "r²SCAN+rVV10 single point, 3 runs (99 atoms): 283 to 1,091 s each on 8 vCPUs (Intel Xeon).", "rev-vdW-DF2 and RPBE single points (99 atoms): 207 s on 8 vCPUs (AMD EPYC).", "HSE06 single point (99 atoms): 1,274 s on 8 vCPUs (AMD EPYC).", "run in the DFT code that needed more memory: 334 s on 8 vCPUs (AMD EPYC).", "run in the DFT code that needed more memory: 1,456 s on 16 vCPUs (AMD EPYC).", "ωB97M-V single point (99 atoms): 1,882 s on 32 vCPUs (Intel Xeon)."]}